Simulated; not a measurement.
{"formula": "TaGe", "space_group": "P2_13", "property": "phonon spectrum", "method": {"name": "harmonic phonons by finite displacements in r²SCAN", "program": "The DFT code for the forces and phonopy 4.13 for the interpolation, with our own scripts for the force constants and sums", "known_error": "In our tests on crystals that r²SCAN makes metals without moments, the entropy at 298 K was typically 2% from the measured one and at worst 13% too low (13 crystals), the highest optical frequency at Γ, without any longitudinal shift, typically 4% and at worst 14% (14), and the zone's boundary wasn't tested."}, "notes": ["The force constants are from frozen waves at 5 distinct wavevectors, on a superlattice that is at least 14 Å across.", "The electrons are smeared by 0.15 eV, which weakens any anomaly that comes from the Fermi surface.", "The sums over the modes are given whether or not the crystal survives to each temperature, and leave out anharmonicity, thermal expansion and the electrons' part.", "The k-points can move a metal's low modes far: in our tests a denser mesh raised one by half in one metal, and made a large imaginary one real in another.", "An instability that the Fermi surface causes between the calculated wavevectors could be missed, as could a weak one to a uniform strain.", "The Debye temperature is that of a Debye spectrum with the same mean frequency, and can lie far from the usual one, which rests on the sound waves.", "The dispersion's lines are in the reciprocal axes of the conventional cell, and run from Γ up to the wave that doubles the primitive cell. A point with * is interpolated, which is least sure for the lowest branches, and can make a real mode imaginary.", "The values leave out spin–orbit coupling."], "structure": {"cell": {"a": 5.109}, "sites": [["Ta", "4a", 0.1108, 0.1108, 0.1108], ["Ge", "4a", 0.4032, 0.4032, 0.4032]], "relaxed_in": "r²SCAN", "starting_structure": "a calculated one from the Alexandria database"}, "values": {"has_imaginary_modes": false, "highest_frequency_cm-1": 279, "optical_frequencies_at_gamma_cm-1": [103, 103, 107, 107, 107, 129, 129, 129, 165, 180, 180, 180, 187, 187, 202, 202, 202, 240, 279, 279, 279], "frequencies_at_zone_boundary_cm-1": {"X": [77, 77, 83, 83, 99, 99, 127, 127, 132, 132, 148, 148, 168, 168, 177, 177, 193, 193, 208, 208, 262, 262, 277, 277], "M": [89, 89, 94, 94, 124, 124, 124, 124, 143, 143, 144, 144, 156, 156, 178, 178, 188, 188, 200, 200, 265, 265, 269, 269], "R": [116, 116, 116, 116, 129, 129, 129, 129, 136, 136, 136, 136, 156, 156, 156, 156, 194, 194, 194, 194, 265, 265, 265, 265]}, "dispersion_cm-1": {"(ζ, 0, 0)": {"ζ = 0": [0, 0, 0, 103, 103, 107, 107, 107, 129, 129, 129, 165, 180, 180, 180, 187, 187, 202, 202, 202, 240, 279, 279, 279], "ζ = 1/8*": [19, 24, 43, 102, 104, 105, 108, 111, 126, 131, 131, 162, 177, 178, 184, 185, 188, 197, 203, 206, 242, 277, 278, 279], "ζ = 1/4*": [42, 44, 79, 98, 102, 106, 112, 117, 120, 132, 136, 154, 175, 176, 180, 184, 191, 193, 204, 209, 248, 273, 277, 279], "ζ = 3/8*": [62, 64, 87, 97, 99, 100, 119, 125, 128, 133, 144, 145, 172, 173, 176, 179, 192, 193, 206, 209, 255, 269, 277, 278], "ζ = 1/2": [77, 77, 83, 83, 99, 99, 127, 127, 132, 132, 148, 148, 168, 168, 177, 177, 193, 193, 208, 208, 262, 262, 277, 277]}, "(ζ, ζ, 0)": {"ζ = 0": [0, 0, 0, 103, 103, 107, 107, 107, 129, 129, 129, 165, 180, 180, 180, 187, 187, 202, 202, 202, 240, 279, 279, 279], "ζ = 1/8*": [29, 36, 58, 101, 102, 107, 108, 115, 127, 128, 132, 160, 172, 180, 182, 186, 187, 196, 203, 208, 244, 276, 277, 279], "ζ = 1/4*": [59, 65, 94, 98, 102, 109, 112, 123, 130, 133, 138, 153, 160, 173, 180, 182, 184, 191, 204, 210, 252, 271, 274, 277], "ζ = 3/8*": [80, 86, 91, 93, 115, 119, 122, 124, 138, 143, 145, 148, 158, 164, 173, 179, 184, 188, 203, 206, 260, 266, 270, 273], "ζ = 1/2": [89, 89, 94, 94, 124, 124, 124, 124, 143, 143, 144, 144, 156, 156, 178, 178, 188, 188, 200, 200, 265, 265, 269, 269]}, "(ζ, ζ, ζ)": {"ζ = 0": [0, 0, 0, 103, 103, 107, 107, 107, 129, 129, 129, 165, 180, 180, 180, 187, 187, 202, 202, 202, 240, 279, 279, 279], "ζ = 1/8*": [38, 43, 69, 99, 101, 106, 114, 115, 129, 129, 130, 159, 170, 177, 183, 183, 188, 195, 202, 209, 246, 275, 277, 279], "ζ = 1/4": [77, 77, 92, 103, 111, 111, 122, 125, 132, 132, 138, 155, 156, 167, 173, 179, 181, 191, 203, 208, 255, 269, 271, 275], "ζ = 3/8*": [100, 100, 109, 117, 118, 118, 126, 130, 134, 135, 144, 150, 152, 159, 163, 168, 185, 191, 198, 200, 262, 266, 266, 268], "ζ = 1/2": [116, 116, 116, 116, 129, 129, 129, 129, 136, 136, 136, 136, 156, 156, 156, 156, 194, 194, 194, 194, 265, 265, 265, 265]}}, "density_of_states": {"bin_width_cm-1": 20, "percent_of_modes": [0, 0, 1, 3, 10, 11, 16, 11, 12, 11, 7, 0, 2, 14]}, "mean_frequency_cm-1": 163, "mean_frequency_by_element_cm-1": {"Ta": 136, "Ge": 190}, "debye_temperature_of_the_mean_frequency_K": 312, "widest_gap_cm-1": 30, "branch_groups": [{"branches": 20, "range_cm-1": [0, 210], "kinetic_energy_percent": {"Ta": 57, "Ge": 43}}, {"branches": 4, "range_cm-1": [240, 279], "kinetic_energy_percent": {"Ge": 85, "Ta": 15}}], "zero_point_energy_meV_per_atom": 30.3, "vibrational_free_energy_meV_per_atom": {"50 K": 30, "100 K": 26, "200 K": 8, "298 K": -22, "600 K": -156, "1000 K": -393}, "vibrational_entropy_J_per_K_mol_atoms": {"50 K": 2.8, "100 K": 10.8, "200 K": 24.3, "298 K": 33.5, "600 K": 50.4, "1000 K": 63.0}, "isochoric_heat_capacity_J_per_K_mol_atoms": {"50 K": 6.9, "100 K": 16.1, "200 K": 22.0, "298 K": 23.6, "600 K": 24.6, "1000 K": 24.8}, "isochoric_specific_heat_at_298_K_J_per_g_K": 0.186, "mean_on_site_force_constant_N_per_m": {"Ta": 219, "Ge": 169}, "rms_displacement_along_one_axis_at_298_K_Å": {"Ta": 0.058, "Ge": 0.068}, "rms_displacement_along_one_axis_at_0_K_Å": {"Ta": 0.028, "Ge": 0.037}}, "ground_state": {"method": "r²SCAN", "program": "dft", "energy_above_hull_meV_per_atom": 18, "magnetic_order": "none"}, "notes_on_the_results": {"notes": ["The zone's boundary is listed only where a wave doubles the cell. The softest mode there has 68% of its kinetic energy on Ta and 32% on Ge, and moves the atoms mostly across the wavevector."]}, "run_times": {"this_property": ["r²SCAN single point (8 atoms, 1,024 k-points): 45 s on 4 vCPUs (Intel Xeon).", "r²SCAN single point, 28 runs: from 18 s (8 atoms, 1,024 k-points) to 4.5 min (32 atoms, 256 k-points) on 16 vCPUs, summing to 49 min.", "phonopy, phonon spectrum and thermal properties from given force constants (8 atoms): 2 s on 4 vCPUs (AMD EPYC).", "phonopy, phonon density of states from given force constants (8 atoms): 1 s on 4 vCPUs (AMD EPYC).", "phonopy, phonon dispersion from given force constants (8 atoms): 2 s on 4 vCPUs (AMD EPYC).", "Together these used 13 vCPU-hours."]}}